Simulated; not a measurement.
{"formula": "SrIrAlSi2", "space_group": "I-4m2", "property": "Mössbauer parameters", "of": {"nucleus": "193Ir"}, "method": {"name": "r²SCAN", "program": "dft", "known_error": "These runs use's own PAW data, which differ from the ground state's."}, "notes": ["Spin–orbit coupling is left out, which can move the gradients at and beside Ir. In our tests it moved some heavy elements' by next to nothing, and Bi's in Bi₂Se₃ by over half."], "structure": {"cell": {"a": 4.083, "c": 10.788}, "sites": [["Sr", "2a", 0, 0, 0], ["Ir", "2c", 0, 0.5, 0.25], ["Al", "2d", 0, 0.5, 0.75], ["Si", "4e", 0, 0, 0.3813]], "relaxed_in": "r²SCAN", "starting_structure": "a calculated one from the Alexandria database"}, "values": {"sites": {"Ir": {"isomer_shift_mm_per_s": -0.08, "quadrupole_splitting_mm_per_s": -0.77, "Vzz_1e21_V_per_m2": -4.98, "asymmetry": 0, "Vzz_axis": "along c"}}}, "ground_state": {"method": "r²SCAN", "program": "dft", "energy_above_hull_meV_per_atom": 76, "magnetic_order": "none"}, "notes_on_the_results": {"notes": ["The parameters are for atoms at rest. Velocities are for the γ ray of 73 keV. The splitting has the sign of eQVzz, for the ground level's tabulated quadrupole moment Q of +751 mb (Stone, IAEA, INDC(NDS)-0833, 2021).", "By Löwdin's projections in the DFT code, Ir's d orbitals hold 8.16 electrons, and dxy + dx²−y² − (dxz + dyz)/2 − dz² is +0.10, with z along the axis of Vzz. These counts move charge from anions to cations, so they compare only between sites with like neighbours, and to about 0.03 electron. A positive imbalance makes Vzz more positive, but uneven p orbitals, which aren't counted, often outweigh it.", "The isomer shift is against Ir metal, from the density at the nucleus by a straight line that is fitted to the measured shifts of 7 sites. So few sites make the known error itself unsure, and five of them are complex ions, which we calculated in salts of our own choice."]}, "run_times": {"this_property": ["r²SCAN single point with electric field gradients (5 atoms, 4,608 k-points): 54 s on 4 vCPUs (Intel Xeon).", "r²SCAN single point with electric field gradients on a coarser k-mesh as a check (5 atoms, 2,048 k-points): 16 s on 4 vCPUs (Intel Xeon).", "r²SCAN single point (5 atoms, 972 k-points): 13 s on 4 vCPUs (Intel Xeon).", "Together these used 5.5 vCPU-minutes."]}}